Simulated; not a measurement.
{"formula": "BaTeS3", "space_group": "Pnma", "property": "surface energy and band edges", "of": {"face": "(0 0 1)", "termination": "S, with Ba at 0.34 Å beneath it as cut"}, "method": {"name": "r²SCAN+rVV10 on a slab, with HSE06 for the band edges that are marked so", "program": "dft", "known_error": "In our tests on ten faces, ionisation energies were on average 0.4 eV off in HSE06 and 0.8 in r²SCAN, and up to 1.1 and 1.7 too low (MgO), and seven faces' affinities 0.3 and 0.4 eV off on average, and up to 0.9 and 1.2; the surface energy is untested."}, "notes": ["The cut breaks 11.7 Ba–S (3.27 to 3.38 Å) bonds per nm², for the two new faces together.", "The slab is bare and stoichiometric. A learned potential (PET-OMat) chose its cut and starting positions, from which r²SCAN+rVV10 relaxed it, with its middle held. A reconstruction may have been missed.", "The values leave out spin–orbit coupling.", "The remaining notes are on the crystal's structure and ground state.", "The gap in r²SCAN+rVV10 is typically 20 to 30% too narrow, by our tests."], "structure": {"cell": {"a": 7.435, "b": 6.912, "c": 10.981}, "sites": [["Ba", "4c", 0.245, 0.25, 0.0869], ["Te", "4c", 0.4767, 0.25, 0.7552], ["S", "4c", 0.1309, 0.25, 0.5556], ["S", "8d", 0.1232, 0.514, 0.8416]], "relaxed_in": "r²SCAN+rVV10", "starting_structure": "a calculated one from the Materials Project", "slab": {"atoms": 40, "thickness_A": 22.0, "surface_cell": {"a": 6.91, "b": 7.43, "gamma": 90.0}}}, "values": {"surface_energy_J_per_m2": 0.42, "ionisation_energy_eV": 4.94, "electron_affinity_eV": 2.82, "ionisation_energy_hse06_eV": 5.23, "electron_affinity_hse06_eV": 2.55, "gap_at_face_eV": 2.12, "tensile_surface_stress_averaged_over_directions_N_per_m": 0.0, "outer_atoms_move_out_from_slab_middle_A": {"S": 0.04}}, "ground_state": {"method": "r²SCAN+rVV10", "program": "dft", "energy_above_hull_meV_per_atom": 0, "magnetic_order": "none"}, "run_times": {"this_property": ["The learned potential PET-OMat, first guess at the structure, which DFT may not use (20 atoms): 8 s on 4 vCPUs (Intel Xeon).", "The learned potential PET-OMat, screening and relaxations of candidate slabs, 3 runs (at most 128 atoms): from 36 s (1 face) to 6.5 min (15 faces) on 16 vCPUs, summing to 8.8 min.", "r²SCAN+rVV10 relaxation in a fixed cell, 8 runs (cell with vacuum): from 15 s (20 atoms, 9 k-points, 6 steps) to 52 s (60 atoms, 6 k-points, 5 steps) on 16 vCPUs (AMD EPYC), summing to 4.3 min.", "r²SCAN+rVV10 single point, 8 runs (cell with vacuum): from 13 s (40 atoms, 4 k-points) to 31 s (60 atoms, 6 k-points) on 16 vCPUs (AMD EPYC), summing to 2.7 min.", "r²SCAN+rVV10 single point, 7 runs: from 14 s (20 atoms, 4 k-points, cell with vacuum) to 27 s (40 atoms, 2 k-points, cell with vacuum) on 4 vCPUs (AMD EPYC), summing to 2.4 min.", "r²SCAN+rVV10 single point with band energies, 4 runs (cell with vacuum): from 34 s (40 atoms, 9 k-points, bands at 16 k-points) to 80 s (60 atoms, 6 k-points, bands at 14 k-points) on 16 vCPUs (AMD EPYC), summing to 4.2 min.", "r²SCAN+rVV10 single point with band energies, 2 runs (20 atoms, bands at 1 k-point): 14 s (18 k-points) and 15 s (24 k-points) on 4 vCPUs (AMD EPYC).", "HSE06 single point with band energies (20 atoms, 24 k-points, bands at 3 k-points): 21 s on 32 vCPUs (AMD EPYC).", "HSE06 single point, 4 runs (cell with vacuum): from 22 s (20 atoms, 4 k-points) to 73 s (40 atoms, 4 k-points) on 16 vCPUs (AMD EPYC), summing to 3.1 min.", "Together these used 6.5 vCPU-hours.", "These runs were for 4 cuts of its faces together."]}}